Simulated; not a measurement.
{"series": "Loss of OMe from MO2(OMe)2 as a radical, in the gas", "what_changes": "the central atom, M", "about": "These values are gathered from the members' own records, and the series may have further members that aren't given here. A pair of members is compared in the methods that have both. The methods disagree on it if two put it in opposite orders, each by more than any stated margin, and it's otherwise too close to tell if one is within that margin. Signs are counted likewise. A percentage is null where the mean size is within the margin. Agreement between methods doesn't show that they're right.", "quantities": [{"quantity": "the reaction's enthalpy at 298 K, in kJ/mol", "methods_and_checks": ["Single points, in Gaussian bases, on PBE0-D3(BJ) structures, with shared vibrational and spin–orbit terms. CCSD(T) is in a triple-zeta basis, with MP2's correction to quadruple zeta. A member may never have been made. The check that follows covers only the members that are marked as within it. On 30 measured transition metals' bond enthalpies (nearly all to F, Cl or methyl, and none of them to Zr or Hf), ωB97M-V is off by a mean of 18 kJ/mol (4.8%), and passes the marks that were set beforehand."], "members": [{"member": "MoO2(OMe)2", "ωB97M-V": 390.9, "PBE0-D3(BJ)": 389.4, "r²SCAN-D4": 399.8, "ωB97M(2)": 405.1, "CCSD(T)": 403.9}, {"member": "WO2(OMe)2", "ωB97M-V": 433.5, "PBE0-D3(BJ)": 428.2, "r²SCAN-D4": 433.0, "ωB97M(2)": 445.1, "CCSD(T)": 446.2}], "agreement": {"margin": 4.0, "all methods": {"on_each_member's_sign": {"agree": 2, "disagree": 0}, "on_each_pair's_order": {"agree": 1, "disagree": 0}}, "PBE0-D3(BJ) against ωB97M-V": {"on_each_member's_sign": {"agree": 2, "disagree": 0}, "on_each_pair's_order": {"agree": 1, "disagree": 0}, "mean_difference": -3.4, "mean_absolute_difference_as_percent_of_the_mean_size": 0.8, "mean_absolute_difference_in_changes_between_members_as_percent_of_their_mean_size": 8.9}, "r²SCAN-D4 against ωB97M-V": {"on_each_member's_sign": {"agree": 2, "disagree": 0}, "on_each_pair's_order": {"agree": 1, "disagree": 0}, "mean_difference": 4.2, "mean_absolute_difference_as_percent_of_the_mean_size": 1.1, "mean_absolute_difference_in_changes_between_members_as_percent_of_their_mean_size": 22.1}, "ωB97M(2) against ωB97M-V": {"on_each_member's_sign": {"agree": 2, "disagree": 0}, "on_each_pair's_order": {"agree": 1, "disagree": 0}, "mean_difference": 12.9, "mean_absolute_difference_as_percent_of_the_mean_size": 3.1, "mean_absolute_difference_in_changes_between_members_as_percent_of_their_mean_size": 6.1}, "CCSD(T) against ωB97M-V": {"on_each_member's_sign": {"agree": 2, "disagree": 0}, "on_each_pair's_order": {"agree": 1, "disagree": 0}, "mean_difference": 12.8, "mean_absolute_difference_as_percent_of_the_mean_size": 3.1, "mean_absolute_difference_in_changes_between_members_as_percent_of_their_mean_size": 0.7}}}, {"quantity": "the length of the bond that breaks, in Å", "methods_and_checks": ["Relaxed in PBE0-D3(BJ), in the DFT code. On 33 measured gas-phase bond lengths, PBE0-D3(BJ) is off by a mean of 0.009 Å (0.5%), and passes the marks that were set beforehand."], "members": [{"member": "MoO2(OMe)2", "PBE0-D3(BJ)": 1.855}, {"member": "WO2(OMe)2", "PBE0-D3(BJ)": 1.855}]}]}